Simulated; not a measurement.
{"series": "Selective deposition: a molecule's loss from a layer of each inhibitor on bare Cu(111), by NH₃ [ammonia]", "what_changes": "the inhibitor", "about": "These values are gathered from the members' own records, and the series may have further members that aren't given here. A pair of members is compared in the methods that have both. The methods disagree on it if two put it in opposite orders, each by more than any stated margin, and it's otherwise too close to tell if one is within that margin. Signs are counted likewise. A percentage is null where the mean size is within the margin. Agreement between methods doesn't show that they're right.", "quantities": [{"quantity": "the energy of the fastest reaction's top, from the reactants, in eV", "methods_and_checks": ["Each member is the first loss from one small, full layer, of a molecule from its better-held half (or of the nearest pairs, for a disulfide). A molecule's going back as it came is left out of the losses by heat. Which sorts were searched depends on what lies near those molecules, such as a proton of the face's, so a difference between members may be their packings' doing. A lower path, or another reaction altogether, may exist. Plane-wave PAW DFT on slabs in the DFT code. Learned potentials proposed the structures, r²SCAN+rVV10 converged them, and any other method is a single point on those. Energies have no zero-point terms. The fastest of the searched reactions is taken for each member, by transition-state theory at 250 °C and 10 Pa, so its sort can change along the series. No rate can exceed the gas's collisions with a site. A star marks what is bound to the surface, and an amorphous face is one small patch, whose sites may not be typical. A product can fall back until its by-product leaves, or until a further step uses it up, which is assumed to take a second. An H atom that splits off an arriving molecule on a metal is assumed not to return. This method's transition states missed our check against measurements: r²SCAN+rVV10 put 18 of 19, mostly of small molecules on silicon and metals, lower against the gas than experiments do, and was off by 0.38 eV on average (76% of their mean size, or 3.7 decades in a rate at 250 °C), and rev-vdW-DF2 by 0.30 eV (59%). A second check judged r²SCAN+rVV10's mean errors by pass marks that we fixed beforehand. Its measurements are mostly of small molecules, and its desorptions mostly of weakly bound ones, near 200 K. The 55 free-energy barriers to desorption from metals were 22% off, mostly too high, which passes, but is no better than guessing one value for all (rev-vdW-DF2 was 30% off, mostly too low, and misses). Without Au and Ag r²SCAN+rVV10's error is 32%, which would miss. The 31 on bare oxides and graphite were 18% off, which passes (rev-vdW-DF2 was 29% off, and misses). The 20 prefactors of desorption were 1.5 decades off, mostly too high, which only just passes, but is no better than guessing one value for all. The 16 free-energy barriers to a first reaction on metals were 26% off, mostly too low, which misses (rev-vdW-DF2 was 26% off, mostly too low, and misses). The 14 free-energy barriers to a layer's decomposition on metals were 51% off, mostly too high, which misses, and is no better than guessing one value for all (rev-vdW-DF2 was 50% off, and misses). The worst was four times too high, in a perfect layer that left its fragments no free site, and 3 more layers gave no value. The 10 chances that a precursor reacts at a collision were 4.2 decades off, too high in 8, which misses, and is no better than guessing one value for all (rev-vdW-DF2 was 4.0 decades off, too high in 8, and misses). About half of those references are our estimates from the dose that saturates a face, whereas the calculation is for its best site. The 12 chances that H₂ or CH₄ reacts at a collision with a metal were 1.6 decades off, too high in 12, which passes (rev-vdW-DF2 was 1.0 decades off, too high in 10, and passes). The 43 full layers' densities were 27% off, which misses. On metals the outcome was right for 42 of 43 molecules that react on heating, and 18 of 27 that leave whole, which misses. Another 5 of its slowest cases hadn't ended. No rate was checked for a precursor of Mo, Ru or Hf, on a native oxide, or for any precursor on a layer. These are calculated steps on ideal slabs, and no forecast of whether or where a film grows, even where the methods agree. A rule that we built on such steps called 22 of 50 published cases of selective deposition rightly (44%), where always saying “no selectivity” gets 25."], "members": [{"member": "AcOH [acetic acid]", "note": "C₂H₃O₂* + NH₃ → AcOH + NH₂*. In r²SCAN+rVV10 its products lie 0.67 eV above that top, which can matter more to its rate. Its cell is the wider one. The face has rearranged under the bound molecule, in that 2 of its Cu–O bonds parted. The binding includes that, and no barrier to it was searched for. ", "r²SCAN+rVV10": 0.28, "rev-vdW-DF2": 0.39, "optB88-vdW": 0.39}, {"member": "BuSH [butanethiol]", "note": "C₄H₉S* + NH₃ → BuSH + NH₂*. A stretch of its way has no located saddle, and a higher one may lie there. In r²SCAN+rVV10 its products lie 0.88 eV above that top, which can matter more to its rate. Its cell is the wider one.", "r²SCAN+rVV10": 1.56, "rev-vdW-DF2": 1.52, "optB88-vdW": 1.49}, {"member": "Hacac [acetylacetone (enol)]", "note": "C₅H₇O₂* + NH₃ → Hacac + NH₂*. In r²SCAN+rVV10 its products lie 0.53 eV above that top, which can matter more to its rate. Its cell is the wider one. The face has rearranged under the bound molecule, in that 2 of its Cu–O bonds parted. The binding includes that, and no barrier to it was searched for. ", "r²SCAN+rVV10": 0.29, "rev-vdW-DF2": 0.28, "optB88-vdW": 0.3}, {"member": "aniline", "note": "C₆H₆N* + NH₃ → aniline + NH₂*. Its cell is the wider one. The layer is crowded, in that its weakest molecule gains 0.6 eV less than a lone one in r²SCAN+rVV10. Any one molecule's loss can relieve that, so a fast loss may only thin the layer. ", "r²SCAN+rVV10": 0.67, "rev-vdW-DF2": 0.71, "optB88-vdW": 0.67}], "agreement": {"margin": 0.03, "all methods": {"on_each_member's_sign": {"agree": 4, "disagree": 0}, "on_each_pair's_order": {"agree": 5, "disagree": 0, "too_close_to_tell": 1}}, "rev-vdW-DF2 against r²SCAN+rVV10": {"on_each_member's_sign": {"agree": 4, "disagree": 0}, "on_each_pair's_order": {"agree": 5, "disagree": 0, "too_close_to_tell": 1}, "mean_difference": 0.025, "mean_absolute_difference_as_percent_of_the_mean_size": 7.1, "mean_absolute_difference_in_changes_between_members_as_percent_of_their_mean_size": 11.8}, "optB88-vdW against r²SCAN+rVV10": {"on_each_member's_sign": {"agree": 4, "disagree": 0}, "on_each_pair's_order": {"agree": 5, "disagree": 0, "too_close_to_tell": 1}, "mean_difference": 0.0125, "mean_absolute_difference_as_percent_of_the_mean_size": 6.8, "mean_absolute_difference_in_changes_between_members_as_percent_of_their_mean_size": 13.0}}}, {"quantity": "the fastest reaction's barrier from the bound molecule, in eV", "methods_and_checks": ["Each member is the first loss from one small, full layer, of a molecule from its better-held half (or of the nearest pairs, for a disulfide). A molecule's going back as it came is left out of the losses by heat. Which sorts were searched depends on what lies near those molecules, such as a proton of the face's, so a difference between members may be their packings' doing. A lower path, or another reaction altogether, may exist. Plane-wave PAW DFT on slabs in the DFT code. Learned potentials proposed the structures, r²SCAN+rVV10 converged them, and any other method is a single point on those. Energies have no zero-point terms. The fastest of the searched reactions is taken for each member, by transition-state theory at 250 °C and 10 Pa, so its sort can change along the series. No rate can exceed the gas's collisions with a site. A star marks what is bound to the surface, and an amorphous face is one small patch, whose sites may not be typical. A product can fall back until its by-product leaves, or until a further step uses it up, which is assumed to take a second. An H atom that splits off an arriving molecule on a metal is assumed not to return. This method's transition states missed our check against measurements: r²SCAN+rVV10 put 18 of 19, mostly of small molecules on silicon and metals, lower against the gas than experiments do, and was off by 0.38 eV on average (76% of their mean size, or 3.7 decades in a rate at 250 °C), and rev-vdW-DF2 by 0.30 eV (59%). A second check judged r²SCAN+rVV10's mean errors by pass marks that we fixed beforehand. Its measurements are mostly of small molecules, and its desorptions mostly of weakly bound ones, near 200 K. The 55 free-energy barriers to desorption from metals were 22% off, mostly too high, which passes, but is no better than guessing one value for all (rev-vdW-DF2 was 30% off, mostly too low, and misses). Without Au and Ag r²SCAN+rVV10's error is 32%, which would miss. The 31 on bare oxides and graphite were 18% off, which passes (rev-vdW-DF2 was 29% off, and misses). The 20 prefactors of desorption were 1.5 decades off, mostly too high, which only just passes, but is no better than guessing one value for all. The 16 free-energy barriers to a first reaction on metals were 26% off, mostly too low, which misses (rev-vdW-DF2 was 26% off, mostly too low, and misses). The 14 free-energy barriers to a layer's decomposition on metals were 51% off, mostly too high, which misses, and is no better than guessing one value for all (rev-vdW-DF2 was 50% off, and misses). The worst was four times too high, in a perfect layer that left its fragments no free site, and 3 more layers gave no value. The 10 chances that a precursor reacts at a collision were 4.2 decades off, too high in 8, which misses, and is no better than guessing one value for all (rev-vdW-DF2 was 4.0 decades off, too high in 8, and misses). About half of those references are our estimates from the dose that saturates a face, whereas the calculation is for its best site. The 12 chances that H₂ or CH₄ reacts at a collision with a metal were 1.6 decades off, too high in 12, which passes (rev-vdW-DF2 was 1.0 decades off, too high in 10, and passes). The 43 full layers' densities were 27% off, which misses. On metals the outcome was right for 42 of 43 molecules that react on heating, and 18 of 27 that leave whole, which misses. Another 5 of its slowest cases hadn't ended. No rate was checked for a precursor of Mo, Ru or Hf, on a native oxide, or for any precursor on a layer. These are calculated steps on ideal slabs, and no forecast of whether or where a film grows, even where the methods agree. A rule that we built on such steps called 22 of 50 published cases of selective deposition rightly (44%), where always saying “no selectivity” gets 25."], "members": [{"member": "AcOH [acetic acid]", "note": "C₂H₃O₂* + NH₃ → AcOH + NH₂*. In r²SCAN+rVV10 its products lie 0.67 eV above that top, which can matter more to its rate. Its cell is the wider one. The face has rearranged under the bound molecule, in that 2 of its Cu–O bonds parted. The binding includes that, and no barrier to it was searched for. ", "r²SCAN+rVV10": 0.82, "rev-vdW-DF2": 0.72, "optB88-vdW": 0.75}, {"member": "Hacac [acetylacetone (enol)]", "note": "C₅H₇O₂* + NH₃ → Hacac + NH₂*. In r²SCAN+rVV10 its products lie 0.53 eV above that top, which can matter more to its rate. Its cell is the wider one. The face has rearranged under the bound molecule, in that 2 of its Cu–O bonds parted. The binding includes that, and no barrier to it was searched for. ", "r²SCAN+rVV10": 0.98, "rev-vdW-DF2": 0.83, "optB88-vdW": 0.9}, {"member": "aniline", "note": "C₆H₆N* + NH₃ → aniline + NH₂*. Its cell is the wider one. The layer is crowded, in that its weakest molecule gains 0.6 eV less than a lone one in r²SCAN+rVV10. Any one molecule's loss can relieve that, so a fast loss may only thin the layer. ", "r²SCAN+rVV10": 0.94, "rev-vdW-DF2": 0.78, "optB88-vdW": 0.76}], "agreement": {"margin": 0.03, "all methods": {"on_each_member's_sign": {"agree": 3, "disagree": 0}, "on_each_pair's_order": {"agree": 2, "disagree": 0, "too_close_to_tell": 1}}, "rev-vdW-DF2 against r²SCAN+rVV10": {"on_each_member's_sign": {"agree": 3, "disagree": 0}, "on_each_pair's_order": {"agree": 3, "disagree": 0}, "mean_difference": -0.137, "mean_absolute_difference_as_percent_of_the_mean_size": 15.0, "mean_absolute_difference_in_changes_between_members_as_percent_of_their_mean_size": 37.5}, "optB88-vdW against r²SCAN+rVV10": {"on_each_member's_sign": {"agree": 3, "disagree": 0}, "on_each_pair's_order": {"agree": 2, "disagree": 0, "too_close_to_tell": 1}, "mean_difference": -0.11, "mean_absolute_difference_as_percent_of_the_mean_size": 12.0, "mean_absolute_difference_in_changes_between_members_as_percent_of_their_mean_size": 68.7}}}, {"quantity": "the fastest reaction's effective free-energy barrier G at 250 °C and 10 Pa, in eV, such that its rate for a site is (kT/h) exp(−G/kT)", "methods_and_checks": ["Each member is the first loss from one small, full layer, of a molecule from its better-held half (or of the nearest pairs, for a disulfide). A molecule's going back as it came is left out of the losses by heat. Which sorts were searched depends on what lies near those molecules, such as a proton of the face's, so a difference between members may be their packings' doing. A lower path, or another reaction altogether, may exist. Plane-wave PAW DFT on slabs in the DFT code. Learned potentials proposed the structures, r²SCAN+rVV10 converged them, and any other method is a single point on those. Energies have no zero-point terms. The fastest of the searched reactions is taken for each member, by transition-state theory at 250 °C and 10 Pa, so its sort can change along the series. No rate can exceed the gas's collisions with a site. A star marks what is bound to the surface, and an amorphous face is one small patch, whose sites may not be typical. A product can fall back until its by-product leaves, or until a further step uses it up, which is assumed to take a second. An H atom that splits off an arriving molecule on a metal is assumed not to return. This method's transition states missed our check against measurements: r²SCAN+rVV10 put 18 of 19, mostly of small molecules on silicon and metals, lower against the gas than experiments do, and was off by 0.38 eV on average (76% of their mean size, or 3.7 decades in a rate at 250 °C), and rev-vdW-DF2 by 0.30 eV (59%). A second check judged r²SCAN+rVV10's mean errors by pass marks that we fixed beforehand. Its measurements are mostly of small molecules, and its desorptions mostly of weakly bound ones, near 200 K. The 55 free-energy barriers to desorption from metals were 22% off, mostly too high, which passes, but is no better than guessing one value for all (rev-vdW-DF2 was 30% off, mostly too low, and misses). Without Au and Ag r²SCAN+rVV10's error is 32%, which would miss. The 31 on bare oxides and graphite were 18% off, which passes (rev-vdW-DF2 was 29% off, and misses). The 20 prefactors of desorption were 1.5 decades off, mostly too high, which only just passes, but is no better than guessing one value for all. The 16 free-energy barriers to a first reaction on metals were 26% off, mostly too low, which misses (rev-vdW-DF2 was 26% off, mostly too low, and misses). The 14 free-energy barriers to a layer's decomposition on metals were 51% off, mostly too high, which misses, and is no better than guessing one value for all (rev-vdW-DF2 was 50% off, and misses). The worst was four times too high, in a perfect layer that left its fragments no free site, and 3 more layers gave no value. The 10 chances that a precursor reacts at a collision were 4.2 decades off, too high in 8, which misses, and is no better than guessing one value for all (rev-vdW-DF2 was 4.0 decades off, too high in 8, and misses). About half of those references are our estimates from the dose that saturates a face, whereas the calculation is for its best site. The 12 chances that H₂ or CH₄ reacts at a collision with a metal were 1.6 decades off, too high in 12, which passes (rev-vdW-DF2 was 1.0 decades off, too high in 10, and passes). The 43 full layers' densities were 27% off, which misses. On metals the outcome was right for 42 of 43 molecules that react on heating, and 18 of 27 that leave whole, which misses. Another 5 of its slowest cases hadn't ended. No rate was checked for a precursor of Mo, Ru or Hf, on a native oxide, or for any precursor on a layer. These are calculated steps on ideal slabs, and no forecast of whether or where a film grows, even where the methods agree. A rule that we built on such steps called 22 of 50 published cases of selective deposition rightly (44%), where always saying “no selectivity” gets 25."], "members": [{"member": "AcOH [acetic acid]", "note": "C₂H₃O₂* + NH₃ → AcOH + NH₂*. In r²SCAN+rVV10 its products lie 0.67 eV above that top, which can matter more to its rate. In r²SCAN+rVV10 that rate is 10^-3.1 s⁻¹. Its cell is the wider one. The face has rearranged under the bound molecule, in that 2 of its Cu–O bonds parted. The binding includes that, and no barrier to it was searched for. ", "r²SCAN+rVV10": 1.67, "rev-vdW-DF2": 1.76, "optB88-vdW": 1.76}, {"member": "BuSH [butanethiol]", "note": "C₄H₉S* + NH₃ → BuSH + NH₂*. A stretch of its way has no located saddle, and a higher one may lie there. In r²SCAN+rVV10 its products lie 0.88 eV above that top, which can matter more to its rate. In r²SCAN+rVV10 that rate is 10^-16.4 s⁻¹. Its cell is the wider one.", "r²SCAN+rVV10": 3.06, "rev-vdW-DF2": 2.84, "optB88-vdW": 2.99}, {"member": "Hacac [acetylacetone (enol)]", "note": "C₅H₇O₂* + NH₃ → Hacac + NH₂*. In r²SCAN+rVV10 its products lie 0.53 eV above that top, which can matter more to its rate. In r²SCAN+rVV10 that rate is 10^-2.2 s⁻¹. Its cell is the wider one. The face has rearranged under the bound molecule, in that 2 of its Cu–O bonds parted. The binding includes that, and no barrier to it was searched for. ", "r²SCAN+rVV10": 1.58, "rev-vdW-DF2": 1.53, "optB88-vdW": 1.59}, {"member": "aniline", "note": "C₆H₆N* + NH₃ → aniline + NH₂*. In r²SCAN+rVV10 that rate is 10^-4.5 s⁻¹. Its cell is the wider one. The layer is crowded, in that its weakest molecule gains 0.6 eV less than a lone one in r²SCAN+rVV10. Any one molecule's loss can relieve that, so a fast loss may only thin the layer. ", "r²SCAN+rVV10": 1.82, "rev-vdW-DF2": 1.85, "optB88-vdW": 1.81}], "agreement": {"margin": 0.05, "all methods": {"on_each_member's_sign": {"agree": 4, "disagree": 0}, "on_each_pair's_order": {"agree": 5, "disagree": 0, "too_close_to_tell": 1}}, "rev-vdW-DF2 against r²SCAN+rVV10": {"on_each_member's_sign": {"agree": 4, "disagree": 0}, "on_each_pair's_order": {"agree": 6, "disagree": 0}, "mean_difference": -0.0375, "mean_absolute_difference_as_percent_of_the_mean_size": 4.8, "mean_absolute_difference_in_changes_between_members_as_percent_of_their_mean_size": 22.0}, "optB88-vdW against r²SCAN+rVV10": {"on_each_member's_sign": {"agree": 4, "disagree": 0}, "on_each_pair's_order": {"agree": 5, "disagree": 0, "too_close_to_tell": 1}, "mean_difference": 0.005, "mean_absolute_difference_as_percent_of_the_mean_size": 2.2, "mean_absolute_difference_in_changes_between_members_as_percent_of_their_mean_size": 10.9}}}]}